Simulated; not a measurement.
{"formula": "CaB2C2", "space_group": "I4/mcm", "property": "point defect", "of": {"defect": "Li on Ca's site"}, "method": {"name": "r²SCAN supercell at one k-point, searched from several starting structures in PBEsol, corrected for its size, and set against HSE06's band edges", "program": "VASP 6.6.1, with our DFT code for the band edges and the permittivity, and pydefect 0.10.1 for the correction", "known_error": "Twenty-four acceptors' levels were 0.26 eV from measured ones on average, and mostly too deep; formation energies were 0.5 eV off for Schottky and Frenkel pairs, nearly all in halides, and a like calculation of neutral oxygen vacancies was 0.8 eV off."}, "notes": ["Charges from +1 to −1 were calculated, in a supercell of 80 atoms whose images lie 10.6 Å apart. There, at one mean-value k-point, away from Γ, VASP relaxed six defect structures with PBEsol, and then, with r²SCAN, the best at each charge that the defect held. A relaxation stops, often at its first step in the second functional, once it is predicted to gain under 4 meV more in the first or 8 meV in the second, and that gain is counted. One that runs out of steps may have up to 50 meV left. The size correction (after Kumagai and Oba) uses a static permittivity of 16 to 20 by axis.", "Only the nearest neighbours are listed, so longer bonds may be left out."], "structure": {"cell": {"a": 5.346, "c": 7.391}, "sites": [["Ca", "4a", 0, 0, 0.25], ["B", "8h", 0.1385, 0.6385, 0], ["C", "8h", 0.3404, 0.8404, 0]], "relaxed_in": "r²SCAN", "starting_structure": "a calculated one from the Materials Project"}, "values": {"host_band_gap_eV": 1.0, "stable_charges": [0, -1], "transition_levels": [{"charges": "0/-1", "above_valence_band_eV": 0.02, "below_conduction_band_eV": 0.97, "kind": "shallow acceptor"}], "formation_energy_with_fermi_level_at_valence_band_top_eV": {"0": 2.59, "-1": 2.61}, "formation_energy_with_fermi_level_in_mid_gap_eV": 2.11, "growth_for_these_energies": {"favours_the_defect": "most", "chemical_potentials_from_elements_at_0_K_eV": {"Li": -0.98, "Ca": -1.43}, "in_equilibrium_with": ["solid CaB₆ from the Materials Project", "solid CaB₂C₄ from our own calculations", "solid LiBC from the Materials Project"]}}, "ground_state": {"method": "r²SCAN", "program": "our DFT code", "energy_above_hull_meV_per_atom": 0, "magnetic_order": "none"}, "notes_on_the_results": {"notes": ["Aligned by the mean electrostatic potential, HSE06's valence-band top lies 0.26 eV below r²SCAN's, and its conduction-band bottom 0.05 eV above r²SCAN's, whose gap is 0.68 eV with the supercell's settings. Unless it is said below, a deep level stays put while those edges move, so its depth changes by that edge's shift.", "The level (0/−1) is shallow: no deeper state of its hole was found by a search that began in PBEsol, and a hydrogen-like model with a calculated band mass of 0.53 free-electron masses binds it by roughly 0.021 eV.", "At a charge of −1, it has 8 C at 2.72 to 2.79 Å and 8 B at 2.73 to 2.80 Å, where Ca had 8 C at 2.73 Å and 8 B at 2.77 Å.", "The remaining notes are on the crystal's structure and ground state.", "At its size, the gap in r²SCAN is typically 20 to 40% too narrow, by our tests, and can be under half the real one."]}, "run_times": {"this_property": ["Our DFT code, r²SCAN single point (10 atoms, 5×5×5 k-mesh): 6 s on 4 vCPUs (AMD EPYC).", "Our DFT code, HSE06 single point with band energies (10 atoms, 5×5×5 k-mesh, bands at 6 k-points): 40 s on 16 vCPUs (AMD EPYC).", "Our DFT code, r²SCAN single point with band energies (10 atoms, 6×6×6 k-mesh, bands at 4 k-points): 8 s on 4 vCPUs (AMD EPYC).", "Our DFT code, r²SCAN DFPT Γ-point phonons, permittivity and Born charges with their ground state (10 atoms, 192 k-points, 9×9×9 k-mesh for the density and further k-points of its own for the field's response): 22 s on 16 vCPUs (AMD EPYC).", "pydefect, finite-size charge corrections, 5 runs: 2 s each on 4 vCPUs (AMD EPYC), summing to 10 s.", "Its runs, timed or not, include those on the perfect crystal, and any on an element, but not those behind its hull of competing phases."]}}